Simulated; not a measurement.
{"material": "amorphous Zr₅₈Hf₂₇La₁₅ oxide", "nominal_atomic_percent": {"Hf": 9.23, "La": 5.13, "O": 65.81, "Zr": 19.83}, "how_its_cells_were_made": "The learned potential PET-MAD-S 1.6 cooled 6 melts of about 100 atoms (starting temperature 4100 to 4500 K) at 90 to 98 K/ps, with its pressure corrected to DFT's, to 45% of their starting temperature, and then to 300 K in a few ps. VASP, in r²SCAN+rVV10 without spin, then relaxed each glass's atoms and volume at 0 K. Springs kept the hot anions from pairing. So fast a quench leaves more disorder than a real glass has, and the composition may really crystallise or unmix.", "cell": "Number 4 of 6. One cell's values scatter about the glass's.", "atoms_in_the_cell": {"Hf": 9, "La": 4, "O": 64, "Zr": 20}, "structure": {"method": "A learned potential's quench, last relaxed in r²SCAN+rVV10 by our DFT code.", "cubic_cell_side_angstrom": 10.84, "positions_angstrom": {"Hf": [[3.08, 0.27, 4.33], [6.92, 8.24, 7.04], [9.72, 9.59, 8.08], [6.46, 5.45, 5.33], [6.73, 10.82, 2.76], [1.93, 4.18, 3.82], [9.47, 3.92, 4.6], [2.91, 9.28, 1.11], [2.05, 10.12, 8.9]], "La": [[7.22, 4.61, 0.13], [0.67, 7.04, 10.09], [6.4, 8.92, 10.61], [4.31, 5.97, 8.48]], "O": [[7.74, 4.99, 8.69], [3.61, 1.06, 6.2], [10.29, 0.87, 0.26], [0.75, 8.72, 7.76], [9.1, 2.04, 5.49], [5.57, 4.5, 7.06], [5.91, 9.71, 5.92], [5.98, 7.74, 8.69], [3.37, 2.29, 3.93], [10.54, 5.1, 6.09], [9.15, 5.92, 1.32], [2.48, 0.01, 2.41], [0.29, 0.36, 8.4], [6.58, 6.82, 1.04], [3.49, 0.7, 8.92], [1.17, 0.08, 5.09], [4.87, 10.44, 3.54], [5.9, 10.81, 9.21], [1.22, 3.11, 2.18], [3.35, 2.25, 0.6], [4.67, 10.17, 0.59], [6.04, 4.31, 2.06], [9.54, 8.32, 2.8], [2.54, 4.21, 5.7], [8.88, 7.77, 7.99], [5.3, 3.92, 4.65], [7.79, 10.07, 7.51], [1.8, 10.68, 10.81], [3.31, 9.37, 7.41], [9.78, 10.52, 6.16], [0.52, 2.85, 4.81], [0.92, 3.01, 10.6], [7.89, 6.89, 5.93], [2.18, 5.31, 9.48], [7.94, 10.16, 1.13], [8.67, 1.94, 8.19], [0.01, 5.08, 3.42], [8.09, 5.39, 3.9], [6.02, 2.85, 9.65], [10.64, 5.52, 8.62], [4.39, 5.36, 0.02], [9.19, 3.45, 10.66], [5.34, 7.16, 6.02], [0.46, 8.15, 4.75], [3.17, 9.02, 4.77], [9.22, 3.17, 2.72], [3.99, 7.91, 2.18], [0.99, 8.39, 1.47], [8.28, 10.46, 4.12], [2.41, 6.49, 7.09], [5.97, 1.48, 1.49], [3.47, 4.42, 2.35], [1.16, 5.6, 1.13], [3.29, 3.67, 7.96], [2.27, 6.27, 3.82], [0.47, 2.82, 7.74], [9.94, 9.08, 10.06], [2.66, 8.45, 10.04], [6.71, 8.75, 3.04], [6.08, 1.68, 6.83], [5.81, 6.51, 3.63], [10.76, 0.06, 2.6], [6.57, 1.54, 4.09], [8.01, 4.24, 6.19]], "Zr": [[4.72, 5.99, 1.94], [9.88, 9.84, 1.07], [0.1, 1.51, 6.23], [4.83, 10.82, 7.48], [7.88, 6.96, 2.67], [4.91, 1.28, 10.51], [10.3, 4.14, 1.43], [10.28, 9.85, 4.24], [1.28, 1.29, 1.3], [1.42, 4.63, 7.54], [2.57, 4.19, 0.35], [2.0, 8.16, 6.2], [7.09, 3.18, 7.93], [5.06, 8.42, 4.24], [5.18, 2.78, 2.96], [7.69, 0.62, 5.8], [0.68, 6.96, 2.96], [9.1, 5.78, 7.34], [10.25, 2.16, 9.49], [4.13, 3.09, 6.22]]}}, "density": {"method": "The volume that VASP's r²SCAN+rVV10 gave after the learned potential's quench.", "known_error": "It was 4% from the measured density (root mean square) in 45 oxide glasses and dense films.", "g_per_cm3": 6.53}, "thermal_conductivity": {"method": "Calculated by the harmonic theory of Allen and Feldman, in r²SCAN+rVV10 without spin, by our plane-wave PAW DFT code. That relaxed the cell's atoms again at its volume, to 0.003 eV/Å, and found its force constants by perturbation theory, at 500 eV and Γ. They were interpolated to 4×4×4 wavevectors, with the long-ranged forces of the Born charges. A mode's diffusivity sums its couplings to the others by the heat flux, and we gave that sum's delta function a Gaussian's standard deviation of 1.1 meV, which is four spacings of the lower half of the modes. The modes have Bose–Einstein statistics, and the structure is frozen at every temperature. Anharmonicity, the long free paths of sound waves, any electrons' heat and a film's interfaces are left out.", "known_error": "It usually reads low, and it failed its check on films. For about 55 bulk oxide glasses at room temperature, it gave a median 0.8 of the measured value, and 0.65 to 1.1 for eight in ten. About a quarter of those were measured as diffusivities, which we multiplied by our own heat capacities. For 19 oxide and nitride films the median was 0.8 too, but that range was 0.5 to 1.6, and it predicted the changes between one laboratory's films no better than assuming none. In–Zn and In–Ga–Zn oxides read 0.45 to 0.75, and no oxide of Hf or Zr could be checked. Other temperatures are nearly unchecked, and the cold values can be much lower still, as Si₃N₄'s was at 100 K.", "at_300_k_w_per_m_k": 0.915, "along_x_y_and_z_at_300_k_w_per_m_k": [0.88, 0.932, 0.931], "by_temperature_w_per_m_k": {"100 K": 0.452, "150 K": 0.634, "200 K": 0.762, "250 K": 0.852, "300 K": 0.915, "400 K": 0.991, "500 K": 1.03, "600 K": 1.06}}, "dielectric_response": {"method": "Perturbation theory in r²SCAN+rVV10 by our DFT code, on a shifted 2×2×2 mesh, with the ions' part from the harmonic modes at Γ. One soft mode can dominate that part in a cell.", "known_error": "These weren't themselves checked against measurements. In 356 oxide cells both constants were a median 2% above those of a method in VASP, whose static constant erred by about 25% against measured oxides. That one was 1.6 to 1.8 times too high for five of nine films with much La or Zr, and only 0.4 to 0.6 of the four highest measured constants, those of Nb₂O₅, SrTa₂O₆, LaLuO₃ and a bismuth borate.", "electronic_dielectric_constant": 4.49, "static_dielectric_constant": 22.1, "mean_born_charges_e": {"Hf": 5.01, "La": 4.33, "O": -2.57, "Zr": 5.1}}, "run_times": ["r²SCAN+rVV10 relaxation, perturbation theory with a field and Allen–Feldman sums in our DFT code (97 atoms): 655 s on 16 vCPUs (AMD EPYC)."]}